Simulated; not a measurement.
{"material": "amorphous SiO₂/largely crystalline HfO₂ with an oxide layer of 75% Dy and 25% Sc", "family": "dipole layers between amorphous silica and largely crystalline hafnia", "design": {"dopant": "Sc", "codopant": "Dy", "share": 75}, "added_cations_1e14_per_cm2": {"Dy": 5.44, "Sc": 1.81}, "method": "Learned potentials made this structure. NEP89 quenched the two films, and PET-MAD relaxed them, and then, with every mass set to 25 u, melted the middle of the stack at 5000 K, held it at 3200 K for 4.5 ps, cooled it to 1400 K in 9 ps and then to 100 K, and relaxed it. r²SCAN in our DFT code at 500 eV (PAW, Γ point, dipole correction) then relaxed it for up to 12 steps, towards 0.12 eV/Å. Atoms tagged 0 stayed where the potentials put them, and those tagged 2 moved as one body. The undoped stacks' and crystalline oxides' values were calculated beforehand in our DFT code, with the same PAW files. A threshold shift is the vacuum step of a blank, which is the same stack with a layer of HfO₂, less this stack's. The learned potential is poor for open 4f shells, so it melted Y in place of Dy, and only the DFT relaxation tells the two apart. There Dy is trivalent, with its 4f electrons held in the core, so their levels are left out of the gap.", "check_against_measurements": "This method missed its check: for six elements, differences between mean shifts were 0.32 V off, where 0.25 was allowed and predicting no change gives 0.44. That supports a large change's direction, and not its size. The other quantities are unchecked. Measured with Dy alone, in other stacks: about −0.25 V from a 1 nm cap, of which an unknown share reached the interface (Van Elshocht et al., Journal of Vacuum Science and Technology B 27, 209, 2009). Measured with Sc alone, in other stacks: −0.05 V for a whole film of its oxide, with fixed charge taken out (Adachi et al., ECS Transactions 11(4), 157, 2007).", "limits": "There is no silicon channel, gate metal or fixed charge, and the layer was put at the interface by hand. The potentials have no explicit long-range electrostatics. PET-MAD's energies favour large dipoles more than r²SCAN's do, so it probably exaggerates differences between layers. The slab's free faces can set its gap. The melt's height is fixed by an assumed volume for each oxide, which the added thickness mostly repeats.", "note": "This is one small glass. Its step scatters from glass to glass by 0.6 to 1.2 V, depending on the layer, so only the mean of many is a prediction. A state's shares are as our DFT code divides it among the atoms, and another division would give other shares.", "caution": "Some of these results are doubtful; see the notes after them.", "zero_of_the_shifts": "The blank only adds HfO₂ to HfO₂, which should shift nothing, yet its vacuum step lies 0.26 ± 0.05 V from that of the stack with no layer, for an unknown cause. So the zero of these shifts is unsure by about that much, and those from the blank were mostly more negative than the measured ones.", "threshold_shift_of_all_cells_V": {"mean": -0.432, "standard_error": 0.078, "cells": 127, "mean_from_the_stack_with_no_layer": -0.169}, "r2SCAN": {"vacuum_step_hafnia_less_silica_eV": -1.486, "slab_gap_eV": 3.832, "highest_filled_state_shares": {"O": 0.93, "Si": 0.0, "Hf": 0.01, "Dy": 0.06, "Sc": 0.0}, "lowest_empty_state_shares": {"O": 0.41, "Si": 0.0, "Hf": 0.59, "Dy": 0.0, "Sc": 0.0}, "threshold_shift_V": 0.257, "largest_force_left_eV_per_angstrom": 0.214, "dopants": {"Dy": {"effective_coordination_number": 5.03, "oxygen_bond_angstrom": 2.251, "share_of_its_oxygens_on_Si": 0.38, "share_of_its_oxygens_on_Hf": 0.54}, "Sc": {"effective_coordination_number": 4.3, "oxygen_bond_angstrom": 2.009, "share_of_its_oxygens_on_Si": 0.56, "share_of_its_oxygens_on_Hf": 0.33}}, "Si_O_Si_bridges": 41, "oxygens_on_one_Si": 13, "O_O_bonds": 0}, "structure_from_the_learned_potentials": {"cell_angstrom": [10.5, 10.5, 29.0], "elements": "O Si O O Si Si O O O O O Si O Si O Si O O Si O O O O Si Si O Si O Si O Si O O O Si Si O O Si O O O Si O Si O Si Si Si O O O Si Si O O O Si O O O O O O O Si O O O O O O O O O Hf Hf O O O O O O O O Hf O O O O O O O Hf O O O O O O Hf Hf O O O O Hf O Hf Hf O O O Hf Hf O O O O Hf O O O Hf O Hf O O O Hf Hf Hf O Hf O Hf O Hf Hf Hf Hf O O Hf Dy O O Sc O Dy O Dy Dy O O Dy O O O Dy O O Sc O", "tags": "10000011001001100010110110111100101010111001000100110000111000100000101021221112222212211222121221111221111112211112122111212222222222111122111111111111111111111111", "positions_angstrom": [[8.422, 9.294, 9.56], [5.124, 1.172, 6.146], [5.323, 3.706, 8.484], [8.865, 1.651, 5.849], [7.66, 2.62, 6.368], [10.136, 1.412, 6.82], [10.07, 0.709, 14.466], [1.232, 9.449, 9.809], [8.237, 4.099, 6.116], [4.528, 6.225, 8.49], [9.829, 8.178, 15.357], [8.641, 9.618, 7.976], [7.549, 8.554, 5.125], [6.019, 10.483, 12.636], [6.62, 4.096, 11.707], [0.167, 6.698, 8.51], [8.772, 8.165, 7.274], [3.753, 8.69, 8.952], [2.69, 9.883, 9.326], [9.89, 0.076, 7.698], [9.484, 3.828, 10.112], [7.147, 5.998, 15.504], [0.75, 8.021, 7.714], [0.888, 7.93, 15.013], [3.033, 10.146, 12.058], [2.434, 0.303, 8.01], [7.313, 8.575, 10.575], [7.851, 7.47, 11.648], [2.69, 3.736, 11.088], [3.271, 4.584, 9.869], [5.025, 7.752, 8.535], [9.002, 6.321, 5.306], [6.011, 1.946, 10.23], [10.246, 2.674, 7.848], [0.53, 10.404, 13.483], [6.013, 2.256, 8.681], [1.849, 0.609, 12.764], [3.163, 4.462, 7.087], [0.146, 3.159, 9.356], [1.889, 4.641, 12.162], [3.356, 0.233, 10.555], [3.552, 1.296, 5.766], [1.809, 5.321, 6.785], [4.424, 10.229, 12.901], [9.44, 5.14, 6.334], [1.423, 5.681, 8.338], [2.34, 0.419, 6.4], [0.973, 5.119, 13.502], [8.935, 7.883, 5.666], [7.305, 10.165, 7.252], [2.524, 8.627, 12.009], [4.121, 1.262, 15.506], [4.047, 4.688, 8.479], [1.264, 8.144, 6.165], [5.156, 1.198, 7.784], [0.493, 4.634, 6.064], [6.236, 7.837, 9.596], [5.711, 2.779, 11.622], [10.234, 9.384, 12.535], [9.471, 5.82, 7.812], [0.996, 1.225, 5.995], [10.416, 8.448, 5.262], [1.267, 6.736, 13.978], [2.024, 6.709, 5.918], [6.22, 2.295, 5.656], [6.49, 9.203, 6.204], [7.465, 2.416, 7.972], [5.609, 8.139, 7.059], [10.294, 6.851, 10.059], [2.268, 9.375, 5.878], [1.505, 2.862, 10.143], [5.518, 10.246, 5.469], [4.386, 5.007, 23.825], [3.046, 1.512, 19.722], [6.87, 10.256, 22.058], [8.345, 3.257, 23.444], [9.38, 6.883, 19.75], [5.528, 8.463, 20.149], [2.822, 6.588, 18.206], [1.621, 3.253, 22.059], [4.388, 8.505, 23.822], [6.868, 3.258, 22.062], [9.593, 3.265, 21.857], [4.389, 1.506, 23.822], [2.757, 3.477, 18.026], [5.756, 5.007, 22.352], [4.346, 10.258, 21.865], [5.415, 3.096, 18.034], [1.524, 4.228, 14.716], [1.621, 6.753, 22.061], [1.946, 1.501, 23.872], [9.64, 1.508, 23.811], [8.261, 8.561, 20.034], [0.507, 5.004, 22.344], [0.308, 6.724, 18.337], [7.2, 8.508, 23.873], [1.945, 5.001, 23.874], [0.281, 1.445, 20.15], [2.995, 8.492, 19.9], [5.51, 1.539, 20.18], [1.542, 1.537, 18.354], [0.51, 8.502, 22.342], [4.342, 6.759, 21.866], [5.418, 5.049, 20.114], [5.561, 10.294, 18.164], [7.347, 8.827, 16.393], [6.883, 1.676, 18.447], [1.829, 7.852, 16.372], [6.909, 8.532, 18.434], [0.511, 1.503, 22.341], [7.201, 1.506, 23.872], [7.849, 6.6, 18.518], [2.835, 4.974, 20.136], [9.418, 10.276, 19.781], [4.224, 3.287, 19.651], [1.946, 8.504, 23.872], [0.207, 10.196, 18.087], [6.87, 6.756, 22.062], [1.623, 10.254, 22.056], [1.467, 4.979, 18.724], [4.304, 5.194, 15.998], [7.393, 1.352, 16.498], [9.639, 5.009, 23.818], [9.418, 3.124, 19.756], [9.641, 8.505, 23.813], [8.346, 6.755, 23.446], [4.341, 3.262, 21.867], [9.593, 6.757, 21.857], [7.199, 5.006, 23.875], [3.091, 3.252, 23.451], [8.347, 10.255, 23.442], [5.758, 1.506, 22.351], [9.596, 10.257, 21.857], [3.093, 10.252, 23.448], [0.279, 8.534, 20.161], [3.861, 7.025, 16.46], [2.771, 10.116, 17.994], [4.231, 6.72, 19.78], [3.093, 6.752, 23.451], [5.759, 8.507, 22.35], [4.188, 10.263, 19.655], [7.956, 3.54, 18.492], [10.421, 5.004, 20.193], [1.544, 8.452, 18.497], [5.849, 10.477, 15.728], [8.252, 1.496, 20.028], [0.31, 3.256, 18.314], [2.8, 10.361, 15.88], [1.447, 9.417, 14.545], [8.486, 5.289, 11.418], [4.297, 8.832, 15.735], [3.11, 3.226, 15.778], [9.139, 10.42, 16.24], [8.097, 10.273, 18.303], [9.931, 5.197, 13.001], [7.815, 7.672, 14.53], [6.141, 1.62, 12.714], [6.804, 9.772, 13.875], [5.299, 7.074, 17.93], [6.59, 5.099, 17.311], [4.019, 3.005, 11.729], [1.686, 1.504, 16.406], [0.731, 8.294, 11.241], [6.55, 9.82, 11.274]]}, "structure_after_r2SCAN": {"cell_angstrom": [10.5, 10.5, 29.0], "elements": "O Si O O Si Si O O O O O Si O Si O Si O O Si O O O O Si Si O Si O Si O Si O O O Si Si O O Si O O O Si O Si O Si Si Si O O O Si Si O O O Si O O O O O O O Si O O O O O O O O O Hf Hf O O O O O O O O Hf O O O O O O O Hf O O O O O O Hf Hf O O O O Hf O Hf Hf O O O Hf Hf O O O O Hf O O O Hf O Hf O O O Hf Hf Hf O Hf O Hf O Hf Hf Hf Hf O O Hf Dy O O Sc O Dy O Dy Dy O O Dy O O O Dy O O Sc O", "tags": "10000011001001100010110110111100101010111001000100110000111000100000101021221112222212211222121221111221111112211112122111212222222222111122111111111111111111111111", "positions_angstrom": [[8.421, 9.296, 9.554], [5.124, 1.172, 6.146], [5.323, 3.706, 8.484], [8.865, 1.651, 5.849], [7.66, 2.62, 6.368], [10.136, 1.412, 6.82], [9.698, 0.884, 14.014], [1.301, 9.292, 9.791], [8.237, 4.099, 6.116], [4.528, 6.225, 8.49], [9.253, 8.147, 14.86], [8.641, 9.618, 7.976], [7.549, 8.554, 5.125], [6.07, 10.648, 12.524], [6.477, 4.213, 11.548], [0.167, 6.698, 8.51], [8.772, 8.165, 7.274], [3.753, 8.69, 8.952], [2.696, 9.871, 9.318], [9.89, 0.076, 7.698], [9.417, 3.824, 10.061], [6.848, 5.726, 15.102], [0.75, 8.021, 7.714], [0.327, 7.947, 14.616], [3.008, 10.216, 12.086], [2.434, 0.303, 8.01], [7.297, 8.624, 10.552], [7.742, 7.524, 11.677], [2.615, 3.74, 11.048], [3.238, 4.582, 9.85], [5.025, 7.752, 8.535], [9.002, 6.321, 5.306], [5.948, 1.953, 10.226], [10.246, 2.674, 7.848], [0.255, 10.556, 13.17], [6.013, 2.256, 8.681], [1.798, 0.664, 12.801], [3.163, 4.462, 7.087], [0.095, 3.144, 9.355], [1.774, 4.651, 12.088], [3.305, 0.254, 10.566], [3.552, 1.296, 5.766], [1.809, 5.321, 6.785], [4.472, 10.336, 12.88], [9.44, 5.14, 6.334], [1.423, 5.681, 8.338], [2.34, 0.419, 6.4], [0.726, 5.172, 13.302], [8.935, 7.883, 5.666], [7.305, 10.165, 7.252], [2.53, 8.699, 12.126], [3.641, 1.255, 15.201], [4.047, 4.688, 8.479], [1.264, 8.144, 6.165], [5.156, 1.198, 7.784], [0.493, 4.634, 6.064], [6.233, 7.845, 9.597], [5.619, 2.871, 11.559], [10.137, 9.615, 12.048], [9.471, 5.82, 7.812], [0.996, 1.225, 5.995], [10.416, 8.448, 5.262], [0.799, 6.891, 13.444], [2.024, 6.709, 5.918], [6.22, 2.295, 5.656], [6.49, 9.203, 6.204], [7.465, 2.416, 7.972], [5.609, 8.139, 7.059], [10.263, 6.833, 10.057], [2.268, 9.375, 5.878], [1.453, 2.844, 10.141], [5.518, 10.246, 5.469], [3.708, 4.987, 23.362], [2.389, 1.482, 19.289], [6.193, 10.236, 21.595], [7.668, 3.236, 22.982], [8.739, 6.871, 19.3], [4.871, 8.453, 19.709], [2.201, 6.525, 17.772], [0.943, 3.233, 21.596], [3.71, 8.485, 23.359], [6.19, 3.237, 21.599], [8.915, 3.245, 21.394], [3.711, 1.486, 23.36], [2.138, 3.493, 17.67], [5.078, 4.987, 21.889], [3.668, 10.238, 21.402], [4.714, 3.034, 17.523], [1.292, 4.576, 14.668], [0.943, 6.733, 21.598], [1.268, 1.481, 23.41], [8.963, 1.488, 23.348], [7.62, 8.564, 19.579], [-0.171, 4.984, 21.881], [-0.33, 6.717, 17.904], [6.522, 8.487, 23.41], [1.267, 4.981, 23.411], [-0.389, 1.433, 19.702], [2.345, 8.464, 19.44], [4.855, 1.518, 19.71], [0.891, 1.513, 17.93], [-0.168, 8.482, 21.879], [3.664, 6.738, 21.404], [4.761, 5.01, 19.655], [4.945, 10.253, 17.704], [6.648, 8.621, 15.967], [6.227, 1.624, 17.94], [1.178, 7.699, 15.97], [6.276, 8.491, 17.999], [-0.167, 1.482, 21.878], [6.523, 1.485, 23.409], [7.199, 6.56, 18.118], [2.154, 4.975, 19.734], [8.78, 10.253, 19.267], [3.58, 3.263, 19.211], [1.268, 8.484, 23.41], [-0.368, 10.198, 17.614], [6.192, 6.736, 21.6], [0.945, 10.234, 21.593], [0.815, 4.969, 18.294], [3.966, 5.209, 15.633], [6.714, 1.312, 16.006], [8.961, 4.988, 23.355], [8.751, 3.095, 19.288], [8.963, 8.485, 23.35], [7.669, 6.734, 22.983], [3.663, 3.242, 21.404], [8.915, 6.737, 21.394], [6.521, 4.986, 23.412], [2.413, 3.232, 22.988], [7.669, 10.235, 22.98], [5.08, 1.486, 21.888], [8.918, 10.237, 21.394], [2.415, 10.232, 22.986], [-0.368, 8.529, 19.699], [3.231, 6.962, 16.042], [2.166, 10.101, 17.56], [3.582, 6.696, 19.328], [2.415, 6.732, 22.988], [5.081, 8.487, 21.888], [3.552, 10.236, 19.197], [7.279, 3.491, 18.036], [9.743, 4.98, 19.734], [0.896, 8.448, 18.045], [5.212, 10.304, 15.292], [7.593, 1.438, 19.508], [-0.335, 3.23, 17.872], [2.225, 10.47, 15.514], [0.865, 9.457, 14.307], [8.364, 5.317, 11.238], [3.618, 8.769, 15.336], [2.827, 3.241, 15.584], [8.381, 10.442, 15.522], [7.514, 10.209, 17.734], [9.706, 5.015, 12.821], [7.311, 7.468, 14.183], [6.133, 1.764, 12.658], [6.864, 9.958, 13.772], [4.661, 7.071, 17.509], [6.003, 5.056, 16.882], [3.934, 3.022, 11.719], [1.201, 1.61, 16.004], [0.764, 8.222, 11.276], [6.529, 9.904, 11.19]]}, "notes_on_the_results": {"known_limit": "Where our DFT code holds a lanthanide's 4f shell in the core, it uses pslibrary's PAW files with an added f projector. That projector was set by agreement with VASP, so a repeat in VASP isn't wholly independent. "}, "run_times": ["melt and quench of 2 cells with the learned potential PET-MAD, 64 runs (164 atoms): 2,870 to 5,125 s each on 4 vCPUs (AMD EPYC).", "r²SCAN relaxation in our DFT code, 128 runs (164 atoms): 122 to 1,159 s each on 16 vCPUs (AMD EPYC, Intel Xeon).", "HSE06 single point in our DFT code, 4 runs (164 atoms): 461 to 818 s each on 16 vCPUs (AMD EPYC, Intel Xeon)."]}